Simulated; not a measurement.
{"formula": "KZn4(BO3)3", "space_group": "P2/c", "property": "lattice thermal conductivity", "of": {"temperature_K": 600}, "method": {"name": "the phonons' Boltzmann equation with three-phonon, four-phonon and isotope scattering, and wave-like tunnelling between branches, on forces from r²SCAN", "program": "The DFT code, phono3py 4.13 and FourPhonon 1.3, with our own scripts for the force constants", "known_error": "In our tests near 300 K, some in PBEsol, crystals that were too anharmonic for this method or had imaginary modes came out at 0.3 to 4 times the measured value."}, "notes": ["An element's sites are numbered in the order in which the structure lists them.", "Wavevectors q are in the reciprocal axes of the conventional cell.", "The remaining notes are on the crystal's structure and ground state.", "The gap in r²SCAN is typically 20 to 30% too narrow, by our tests."], "caution": "Some of these results are doubtful; see the notes after them.", "values": {"conductivity_W_per_m_K": null}, "structure": {"cell": {"a": 6.891, "b": 4.99, "c": 12.508, "beta": 92.81}, "sites": [["K", "2e", 0, 0.2012, 0.25], ["Zn", "4g", 0.208, 0.337, 0.5601], ["Zn", "4g", 0.4881, 0.1515, 0.1231], ["B", "2f", 0.5, 0.6557, 0.25], ["B", "4g", 0.1868, 0.1507, 0.9502], ["O", "2f", 0.5, 0.3793, 0.25], ["O", "4g", 0.039, 0.2497, 0.8882], ["O", "4g", 0.2576, 0.1091, 0.4337], ["O", "4g", 0.2742, 0.2943, 0.0347], ["O", "4g", 0.4072, 0.2066, 0.6674]], "relaxed_in": "r²SCAN", "starting_structure": "a measured one from the Crystallography Open Database"}, "ground_state": {"method": "r²SCAN", "program": "dft", "energy_above_hull_meV_per_atom": 14, "magnetic_order": "none"}, "notes_on_the_results": {"notes": ["The conductivity isn't settled, since the calculation gives its phonons a mean width of 14.9% of their frequencies, which is too wide for the method, whose limit is 8%. That width may be the method's error, since the crystal has stiff bonds, with phonons up to 1444 cm⁻¹, and where such bonds swing, as in a molecular ion, this method can overstate four-phonon scattering. Without four-phonon scattering, whose calculated rates are unsure once they are so high, the mean width would be 6.7%. The fitted force constants give no imaginary phonon.", "The solution itself came to 0.79 W/(m K), as a mean over directions. That and the figures below may be far off, and count as no values. In our tests, crystals that were too anharmonic mostly came out at 0.4 to 0.9 times their measured conductivities, but CuI at 4 times. The force constants were fitted to the forces in 70 randomly displaced supercells, with Born charges found by perturbation theory with r²SCAN.", "By direction, the solution came to 0.73 W/(m K) along a, 0.95 along b and 0.68 along c, and its principal values are 0.53, 0.90 and 0.95. The lowest lies 40° from c.", "The heat capacity is 2.83 MJ/(m³ K). In displacements as large as classical thermal motion's, the cubic forces are 22% of the harmonic ones. The strongest bonds set that figure, which says little of a loosely held atom. Over all the modes, most of which carry little heat, the phonons' widths are on average 14.9% of their frequencies, and would be 6.7% without four-phonon scattering. Four-phonon collisions make 49% of the scattering of those that carry the heat.", "Half of the heat is carried by phonons below 46 cm⁻¹, and nine tenths below 304, in a spectrum that reaches 1444 and whose widest gap runs from 973 to 1159. Half is carried by free paths of over 1.6 nm, in modes that hold 0.96% of the heat capacity. Half is carried by phonons that are faster than 1.8 km/s, and half by those that live longer than 0.76 ps. These medians follow whichever modes still carry the heat, so more scattering can raise them.", "By frequency, in steps of 100 cm⁻¹ from zero, the shares of the heat are 74, 12, 3, 1, 4, 0 and 1%, with 5% above 700. By branch, counted from the lowest at each wavevector, the first 6 carry 23, 21, 8, 6, 2 and 1%, and the other 96 together 39%.", "These are the 8 modes with the largest shares of the heat on this mesh of 135 wavevectors, each with its number of equivalent wavevectors, its frequency, speed and lifetime, and their joint share: branch 2 at q = (1/5, 0, 0), ×2, 22 cm⁻¹, 2.0 km/s, 7.3 ps, 4.5%; branch 1 at q = (0, 1/9, 1/3), ×4, 24 cm⁻¹, 1.9 km/s, 4.9 ps, 4.3%; branch 1 at q = (0, 0, 1/3), ×2, 19 cm⁻¹, 2.1 km/s, 5.3 ps, 3.5%; branch 2 at q = (0, 1/9, 0), ×2, 18 cm⁻¹, 2.5 km/s, 5.1 ps, 3.3%; branch 1 at q = (1/5, 1/9, 0), ×4, 25 cm⁻¹, 2.1 km/s, 2.5 ps, 2.7%; branch 2 at q = (1/5, 1/9, −1/3), ×4, 34 cm⁻¹, 2.0 km/s, 2.7 ps, 2.4%; branch 2 at q = (0, 1/9, 1/3), ×4, 36 cm⁻¹, 1.7 km/s, 3.1 ps, 2.1%; branch 4 at q = (1/5, 0, 0), ×2, 43 cm⁻¹, 4.2 km/s, 0.76 ps, 2.0%. The modes nearest Γ also stand for the longer waves that the mesh misses, so their shares, and those of the lowest frequencies, depend on the mesh. The four-phonon rates are sampled at random, so the lifetime and share of a mode that is scattered mostly that way can be far off.", "It would be 33% higher without four-phonon scattering, 1% higher with one isotope of each element, and the same by relaxation times, which treat every collision as resisting the flow. Tunnelling between modes gives 75% of it, or 0.60 W/(m K), which is left out of the shares of the heat above. Our own correction for the longest sound waves, which phono3py's mesh samples poorly, gives 4% of the conductivity. In grains of 100 nm, whose walls scatter every phonon, it is 0.79 W/(m K), or 100% as much. That includes 0.60 W/(m K) of tunnelling, which was calculated again with the walls' scattering added to the modes' widths. Of the heat in those grains, tunnelling aside, half is carried below 49 cm⁻¹ and nine tenths below 345, and the lowest three branches carry 50%. With tunnelling, the conductivity within such a grain is 0.72 W/(m K) along a, 0.94 along b and 0.68 along c. Tunnelling isn't calculated again for the mean values without four-phonon scattering and with one isotope of each element, but is held at 0.60 W/(m K).", "By the fitted force constants, the lowest optical mode at Γ is 45 cm⁻¹, with 53% of its kinetic energy on K, 27% on O (11% on O1) and 18% on Zn (18% on Zn1); and the lowest mode of the waves that double the cell, at q = (0, 0, 1/2), is 28 cm⁻¹, moving the atoms mostly along a, with 56% of its kinetic energy on Zn (29% on Zn1 and 27% on Zn2) and 33% on O. Under 40 cm⁻¹ the fit can be off by tens of cm⁻¹, and can hide a weak instability. A mode can be low because its atoms are heavy, so these shares needn't show which atom is held most loosely.", "At 600 K its phonons are strongly damped. Heat then also shifts their frequencies, which is left out, and can change the value by a third or more. The widths and the four-phonon share may be too high, and the conductivity too low, since the crystal has stiff bonds, with phonons up to 1444 cm⁻¹, and where such bonds swing, as in a molecular ion, this method can overstate four-phonon scattering.", "A separate calculation of its harmonic spectrum, by frozen waves, found no imaginary mode at its own wavevectors."]}, "run_times": {"this_property": ["Drawing of randomly displaced supercells: 4 s on 4 vCPUs (Intel Xeon).", "r²SCAN single point, 74 runs: from 4 s (102 atoms, 2 k-points) to 48 s (170 atoms, 6 k-points) on 16 vCPUs, summing to 20 min.", "r²SCAN DFPT permittivity and Born charges with their ground state (34 atoms, 24 k-points, further k-points of its own for the field's response): 19 s on 16 vCPUs (AMD EPYC).", "phono3py and FourPhonon, phonon Boltzmann transport with three-phonon scattering and randomly sampled four-phonon processes, after a fit of force constants to given forces (34 atoms, 135 three-phonon q-points): 12 min on 16 vCPUs (AMD EPYC).", "Together these used 8.7 vCPU-hours."]}}